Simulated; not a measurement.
{"material": "A free film of wurtzite (P6₃mc) GaN with (11-20) faces, 10 layers of cations thick, at its crystal's own lattice, with 1 × (HCl taken up) on each face of the cell", "series": ["A free film of wurtzite (P6₃mc) GaN with (11-20) faces, 10 layers of cations thick, at its crystal's own lattice, with both faces ended alike. What changes is the ending.", "A free film of a compound in the phase wurtzite (P6₃mc) with (11-20) faces, 10 layers of cations thick, at its crystal's own lattice, with 1 × (HCl taken up) on each face of the cell. What changes is the compound."], "method": "Plane-wave PAW DFT in VASP 6.6.1, with static nuclei and a 600 eV cutoff, on a neutral periodic film of Ga20N20Cl2H2 with 14 Å of vacuum and a dipole correction. It was cut from the crystal's r²SCAN+rVV10 structure (indexed on a cell of 3.185, 3.185 and 5.188 Å at 90.0°, 90.0° and 120.0°), with a face of 5.188 × 5.516 Å at 90.0°. Energies are on a 2×3 k-mesh that is shifted off Γ. Levels are on a 4×4 one with Γ, which can miss a band's edge, and so are HSE06's energies, as differences from r²SCAN+rVV10's. One-shot HSE06 is HSE06's energy and levels on r²SCAN+rVV10's orbitals, without self-consistency. There is no vibrational energy, substrate or electrode. The learned potential PET-MAD, with an electrostatic term of ours, relaxed 423 arrangements of a face on 1 cut of the crystal, with the inside held, and then 30 whole films. With its steps, r²SCAN+rVV10 relaxed 3 structures, and this is the lowest that keeps the phase. The others ended +0.09 and +0.17 eV from it. No larger cell was searched, and no other phase unless the film fell into it. Every atom was free, with no symmetry. The other functionals' values are single points on that structure and on its crystal's. By our own marks, a film keeps its phase if at most a twentieth of its middle layers' bonds break, as few are new, and as vectors they lie within 0.28 Å of the crystal's on average. A bond that moves by over 1.2 Å counts as broken.", "known_errors": ["We have no measured energy for this sort of ending.", "The crystals' ionisation energies in HSE06, one-shot or self-consistent, against 9 from photoemission on oxides and GaN: 7% off on average (our mark is 10%), and 3 are too large in size; the changes between them are 71% off (mark 50%), and 24 of 27 go the right way. This missed our marks.", "A search with twice the effort, from another seed, found a lower form, by over 0.02 J/m², in 3 of 34 films with an ending or moved ions that keep their phase. The largest gain was 0.09 J/m², or 8% of their mean surface energy.", "The records give the forms so found, but a film with no such start may have missed as much.", "With hydrogen on the faces, the levels depend on which of several nearly tied arrangements is lowest. In 33 of our first 94 watered films with several forms, those within 0.1 eV of each other differed by over 0.5 eV in the vacuum's step, and by up to 1.9 eV, or 30% of an ionisation energy.", "In PBEsol, Quantum ESPRESSO's energies for each area differ from VASP's by 1.1% on average, in 82 of our bare films.", "On average over the 22 of our bare GaN films that had both, one-shot HSE06 differs from self-consistent HSE06 by 0.2% in the energy for each area, +0.15 eV (+2.4%) in the ionisation energy and -0.00 eV (-0.1%) in the gap."], "thickness_at_the_crystal's_density_nm": 1.59, "r²SCAN+rVV10_phase": "Of the 48 bonds that its middle has as cut, it has broken 0, and it has made 0 new. As vectors they lie 0.02 Å from the crystal's. The coordination there is 4.0. So it keeps its phase.", "energies": {"about": "The film's energy over that of its crystal and the gases, for the area of its two faces, so it's their mean. The cell takes up 2 HCl, as free molecules at 0 K.", "surface_energy_J_per_m2": {"r²SCAN+rVV10": 0.624, "r²SCAN": 0.486, "PBEsol": 0.464, "LDA": 0.462, "one-shot HSE06": 0.458, "spread_as_percent_of_the_main_value": 27}, "the_compound's_usual_phase": "wurtzite (P6₃mc)", "the_film's_energy_over_that_phase's_crystal_and_the_gases_meV_per_cation": {"r²SCAN+rVV10": 111.5, "r²SCAN": 86.8, "PBEsol": 82.8, "LDA": 82.5, "one-shot HSE06": 81.7}, "coverage": "3.49 × (HCl taken up) per nm²", "energy_of_the_change_from_the_bare_film_eV": {"for": "each (HCl taken up)", "r²SCAN+rVV10": -2.8, "r²SCAN": -2.639, "PBEsol": -2.502, "LDA": -2.821, "one-shot HSE06": -2.53, "methods_agree_on_the_sign": "yes"}}, "r²SCAN+rVV10_stress": {"about": "The film's stress beyond its crystal's, as the mean of its two faces. It's positive where a face would shrink, and x is along the cell's first axis.", "surface_stress_N_per_m": {"xx": -1.01, "yy": -1.47, "xy": 0.0}}, "r²SCAN+rVV10_polarisation": {"cations'_mean_shift_against_the_anions_along_x_y_and_the_normal_A": {"in_the_crystal": [0.64, 0.0, 0.0], "in_the_film's_middle": [0.639, 0.0, 0.0]}, "about_that_shift": "The film's is the crystal's, plus the mean change in each middle cation's offset from the centre of the 5 anions that are its nearest in the unstrained crystal.", "that_shift_in_the_middle_along_the_crystal's_as_percent_of_it": 100}, "levels_eV": {"the_top's_vacuum_over_the_bottom's": {"r²SCAN+rVV10": 0.0, "r²SCAN": 0.0, "PBEsol": 0.0, "LDA": 0.0}, "about_the_edges": "Against the vacuum beside each face. The film's own edges are its last filled and first empty levels, wherever in the film they lie. The crystal's edges are those of the bulk, placed by the mean potential at the middle layers' cations, so they leave out surface states and confinement.", "the_film's_own_edges": {"r²SCAN+rVV10": {"top": {"ionisation_energy": 7.0, "electron_affinity": 4.86}, "bottom": {"ionisation_energy": 7.01, "electron_affinity": 4.86}, "gap": 2.15}, "one-shot HSE06": {"top": {"ionisation_energy": 7.6, "electron_affinity": 4.52}, "bottom": {"ionisation_energy": 7.6, "electron_affinity": 4.52}, "gap": 3.08}}, "the_crystal's_edges": {"r²SCAN+rVV10": {"top": {"ionisation_energy": 7.19, "electron_affinity": 4.91}, "bottom": {"ionisation_energy": 7.19, "electron_affinity": 4.91}, "gap": 2.28}, "one-shot HSE06": {"top": {"ionisation_energy": 7.74, "electron_affinity": 4.58}, "bottom": {"ionisation_energy": 7.74, "electron_affinity": 4.58}, "gap": 3.16}}, "change_in_the_crystal's_ionisation_energy_from_the_bare_film_as_the_faces'_mean": {"r²SCAN+rVV10": 1.11, "one-shot HSE06": 1.12, "methods_agree_on_the_sign": "yes"}}, "r²SCAN+rVV10_structure": {"about": "Coordinations are Hoppe's effective ones, with their weighted bond lengths. An anion's charge is Bader's, with its hydrogens'. A face's anions are those down to 1.2 Å under its outer layer of cations.", "space_group_within_0.05_A": "P2_1", "its_cut_leaves_two_like_faces": true, "the_crystal": {"coordination": 4.0, "bond_A": 1.949, "bader_charge_e": 1.62, "anions": ["2 N on 4 cations at 1.95 Å, -1.62 e"]}, "layers_of_cations_from_the_top": {"coordination": [3.4, 4.0, 4.0, 4.0, 4.0, 4.0, 4.0, 4.0, 4.0, 3.4], "bond_A": [1.946, 1.94, 1.952, 1.947, 1.948, 1.948, 1.948, 1.952, 1.94, 1.947], "bader_charge_e": [1.59, 1.63, 1.62, 1.62, 1.62, 1.62, 1.62, 1.62, 1.63, 1.59]}, "spacings_between_them_A": [1.493, 1.61, 1.587, 1.591, 1.592, 1.591, 1.588, 1.61, 1.493], "their_changes_from_the_crystal's_percent": [-6.2, 1.1, -0.3, -0.1, 0.0, -0.1, -0.3, 1.1, -6.2], "each_face's_anions_and_any_foreign_ones_inside": {"top": ["1 Cl on 1 cation at 2.19 Å, -0.63 e", "1 N on 3 cations at 1.85 Å, -1.53 e", "1 NH on 3 cations at 1.94 Å, -1.04 e"], "bottom": ["1 Cl on 1 cation at 2.19 Å, -0.63 e", "1 N on 3 cations at 1.85 Å, -1.53 e", "1 NH on 3 cations at 1.94 Å, -1.04 e"]}, "cell_A": [[5.188, 0.0, 0.0], [0.0, 5.516, 0.0], [0.0, 0.0, 32.1]], "fractional_positions": {"Cl": "0.8647 0.6572 0.7815; 0.3647 0.8494 0.2185", "H": "0.4472 0.7561 0.7485; 0.9473 0.7506 0.2515", "Ga": "0.9965 0.8368 0.7247; 0.5319 0.1450 0.7162; 0.0011 0.3319 0.6747; 0.5081 0.6616 0.6732; 0.0024 0.8348 0.6246; 0.5058 0.1669 0.6230; 0.5039 0.6694 0.5744; 0.0030 0.3358 0.5743; 0.0033 0.8364 0.5249; 0.5038 0.1697 0.5247; 0.0038 0.3369 0.4753; 0.5034 0.6703 0.4751; 0.5032 0.1710 0.4257; 0.0040 0.8372 0.4256; 0.0060 0.3398 0.3770; 0.5026 0.6721 0.3754; 0.0084 0.8451 0.3268; 0.5012 0.1750 0.3253; 0.0319 0.3618 0.2838; 0.4967 0.6700 0.2753", "N": "0.3712 0.8359 0.7224; 0.8792 0.1574 0.7210; 0.8815 0.6643 0.6740; 0.3774 0.3337 0.6736; 0.3805 0.8341 0.6245; 0.8812 0.1684 0.6233; 0.8805 0.6694 0.5745; 0.3799 0.3363 0.5743; 0.3802 0.8364 0.5249; 0.8801 0.1696 0.5246; 0.3801 0.3371 0.4755; 0.8803 0.6702 0.4751; 0.8800 0.1703 0.4257; 0.3806 0.8374 0.4256; 0.3814 0.3384 0.3767; 0.8807 0.6727 0.3755; 0.8775 0.1730 0.3264; 0.3817 0.8426 0.3261; 0.3793 0.3494 0.2790; 0.8713 0.6709 0.2776"}}, "run_times": ["a crystal's r²SCAN+rVV10 relaxation in VASP, with steps from PET-MAD (4 atoms): 391 s on 8 vCPUs (AMD EPYC).", "a search of the faces with the learned potential PET-MAD, 5 runs (40 to 44 atoms): 85 to 151 s each on 16 vCPUs (AMD EPYC, Intel Xeon).", "a film's r²SCAN+rVV10 relaxation in VASP, with steps from PET-MAD, 4 runs (40 to 44 atoms): 756 to 1,144 s each on 16 vCPUs (AMD EPYC).", "relaxations with the learned potential PET-MAD (44 atoms): 22 s on 8 vCPUs (AMD EPYC).", "a film's single points in VASP, in r²SCAN+rVV10, r²SCAN, PBEsol and the LDA, with Bader's charges by critic2, 2 runs (40 to 44 atoms): 1,073 to 1,620 s each on 16 vCPUs (AMD EPYC, Intel Xeon).", "a film's one-shot HSE06 single point in VASP, after one in r²SCAN+rVV10 (44 atoms): 1,636 s on 32 vCPUs (Intel Xeon).", "a crystal's single points in VASP, in r²SCAN+rVV10, r²SCAN, PBEsol and the LDA, with Bader's charges by critic2, 2 runs (4 atoms): 211 to 286 s each on 8 vCPUs (AMD EPYC).", "a crystal's one-shot HSE06 single point in VASP, after one in r²SCAN+rVV10, 2 runs (4 atoms): 320 to 599 s each on 8 vCPUs (AMD EPYC).", "a film's one-shot HSE06 single point in VASP, after one in r²SCAN+rVV10 (40 atoms): 1,998 s on 16 vCPUs (AMD EPYC).", "a molecule's r²SCAN+rVV10 relaxation in VASP, and its single points in the other functionals (2 atoms): 239 s on 16 vCPUs (AMD EPYC)."]}